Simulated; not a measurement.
{"formula": "Cs2LaMg3F12", "space_group": "R-3m", "property": "band gap", "method": {"name": "HSE06, without phonons or spin–orbit coupling", "program": "dft", "known_error": "In our tests HSE06 and r²SCAN disagreed on which magnets are half-metals, as on Co₂MnSi and Co₂FeSi, and we have no test of one spin's gap against measurement."}, "notes": ["HSE06 exaggerates a metal's splitting of the spins, and can make a half-metal of one that really has no such gap, or no moments.", "The calculation keeps the crystal's symmetry, so it could miss a gap that needs orbitals or charges to order, or atoms to pair.", "The remaining notes are on the crystal's structure and ground state.", "r²SCAN can give a metal moments that are too large, or that the real one lacks, and can choose the wrong order."], "caution": "The crystal's structure or ground state is in some doubt; see the notes after the results.", "structure": {"cell": {"a": 7.546, "c": 17.526}, "sites": [["Cs", "6c", 0, 0, 0.3933], ["La", "3a", 0, 0, 0], ["Mg", "9d", 0.5, 0, 0.5], ["F", "18h", 0.1228, 0.8772, 0.1548], ["F", "18h", 0.1677, 0.8323, 0.9464]], "relaxed_in": "r²SCAN", "starting_structure": "a calculated one from the Alexandria database"}, "values": {"band_gap_eV": 0.0, "gap_of_one_spin_eV": 9.53}, "ground_state": {"method": "r²SCAN", "program": "dft", "energy_above_hull_meV_per_atom": 62, "band_gap_eV": 0.0, "magnetic_order": "ferromagnetic", "kind_of_order_is_decided_in_this_method": false}, "notes_on_the_results": {"notes": ["It is a half-metal in HSE06: the majority spin has a gap of 9.53 eV, with the Fermi level about 0.7 eV above the gap's lower edge.", "In r²SCAN it is a half-metal too.", "The remaining notes are on the crystal's structure and ground state.", "The magnetic order is undecided, since a rougher run with opposed spins, which are slight within the atomic spheres, ended near or below parallel spins and wasn't followed up.", "The ground state's Fermi level lies about 0.1 eV below a gap of about 6.8 eV, with 1 hole between them for every 18 atoms. The crystal's carriers and moments are those of holes in its anions' p bands. A functional without exact exchange spreads such holes too far, and so can a hybrid on the same symmetric structure. A real crystal would probably trap them, on single anions or in bonds between two, and not be a magnetic metal."]}, "run_times": {"this_property": ["HSE06 single point with band energies (18 atoms, 4×4×4 k-mesh, bands at 3 k-points, spin-polarised): 2.8 min on 16 vCPUs (Intel Xeon)."]}}